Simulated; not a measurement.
{"formula": "AgPS", "space_group": "Pnma", "property": "self-trapping of a carrier as a small polaron", "of": {"carrier": "hole"}, "method": {"name": "r²SCAN supercell at one k-point, searched from several distortions in PBEsol, with the carrier's self-interaction avoided by taking its energy from an orbital of the distorted, neutral cell and its forces from a run with a twentieth of it", "program": "VASP 6.6.1, with our DFT code for the permittivities", "known_error": "In 34 cases in oxides and halides, of which only three were free holes, it agreed with measurement on whether a carrier traps itself."}, "notes": ["A starting distortion around a single atom was calculated for S, Ag and P.", "The remaining notes are on the crystal's structure and ground state.", "r²SCAN puts Cu's and Ag's filled d levels too high, so such a compound's gap is typically 0.6 to 1.1 eV too narrow, and can close."], "structure": {"cell": {"a": 11.992, "b": 3.541, "c": 5.878}, "sites": [["Ag", "4c", 0.1468, 0.25, 0.0913], ["P", "4c", 0.0013, 0.25, 0.3739], ["S", "4c", 0.3428, 0.25, 0.2666]], "relaxed_in": "r²SCAN", "starting_structure": "a calculated one from the Alexandria database"}, "values": {"trapping_energy_eV": 0.0}, "ground_state": {"method": "r²SCAN", "program": "our DFT code", "energy_above_hull_meV_per_atom": 35, "magnetic_order": "none"}, "notes_on_the_results": {"notes": ["The supercell has 72 atoms, and its images lie 11.8 Å apart. In that cell, at one mean-value k-point, away from Γ, VASP relaxed six starting distortions with PBEsol, in which none bound the hole, and then the likeliest of them with r²SCAN. In r²SCAN, at that k-point, the undistorted cell's highest filled orbital is 61% on S, 27% on Ag and 12% on P, counting only what lies within spheres about the atoms.", "No self-trapped hole was found. From the likeliest starting structure it spread too far to count as localised in both functionals, even when the forces that it exerts on the atoms were artificially increased. So the trapping energy is given as 0. A large polaron, wider than the cell, isn't ruled out."]}, "run_times": {"this_property": ["Our DFT code, r²SCAN single point (12 atoms, 48 k-points): 8 s on 4 vCPUs (AMD EPYC).", "Our DFT code, r²SCAN DFPT permittivity and Born charges with their ground state (12 atoms, 30 k-points): 1.8 min on 16 vCPUs (AMD EPYC).", "Our DFT code, r²SCAN DFPT Γ-point phonons with their ground state (12 atoms, 30 k-points): 6.3 min on 16 vCPUs (AMD EPYC)."]}}